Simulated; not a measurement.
{"formula": "RbErSnTe3", "space_group": "P2_1/m", "property": "relaxed structure and formation energy", "method": {"name": "r²SCAN+rVV10", "program": "our DFT code"}, "notes": ["A learned potential took the relaxation's first steps, and DFT finished it. No distortion of lower symmetry was looked for, except any that an order of spins or orbitals brings, so the crystal may be unstable against one.", "The values with spin–orbit coupling rest on a further run, with no atom moved. All the others leave it out. In our tests on six compounds, our DFT code and VASP differed by 0.01 eV per atom on average in the coupling's effect on the formation energy.", "The hull is built from a list of measured and predicted phases of these elements, in the same method. Most of those were relaxed by a learned potential and then loosely by DFT, which in a few left the potential's cell as it was.", "A label such as Te1 counts that element's sites, in the structure's order.", "Our list of phases has no other structure of this formula, so none was compared.", "Er is calculated as trivalent, with its 4f electrons held in the core, so their moment and levels are left out. Its PAW file is pslibrary's, regenerated with an added f projector that was set by agreement with VASP.", "Holding 4f in the core leaves false steps in formation energy from one lanthanide to the next. The energy above the hull mostly cancels these steps. A frozen 4f shell overstates the lanthanides' contraction. In our r²SCAN tests against measured cells, insulators' volumes were typically 2% too large with Pr or Nd and 1 to 2% too small with Dy to Tm, against 0.5% too large with Y, La or Lu.", "Without spin–orbit coupling, a narrow gap in r²SCAN+rVV10 of a compound of Sb, Te, Hg or Tl can be too wide as well as too narrow.", "Its values with spin–orbit coupling are our DFT code's without it, plus the changes that VASP finds in r²SCAN, since our DFT code can't add it with our PAW files that hold 4f electrons in the core."], "structure": {"cell": {"a": 9.378, "b": 4.377, "c": 11.643, "beta": 109.35}, "sites": [["Rb", "2e", 0.2201, 0.25, 0.2687], ["Er", "2e", 0.6316, 0.25, 0.1564], ["Sn", "2e", 0.1291, 0.25, 0.5533], ["Te", "2e", 0.1226, 0.25, 0.795], ["Te", "2e", 0.6045, 0.25, 0.8914], ["Te", "2e", 0.6506, 0.25, 0.4276]], "relaxed_in": "r²SCAN+rVV10", "before_relaxation": {"source": "a calculated one from the Alexandria database", "space_group": "P2_1/m", "cell": {"a": 9.569, "b": 4.43, "c": 11.939, "beta": 109.69}, "sites": [["Rb", "2e", 0.2208, 0.25, 0.2655], ["Er", "2e", 0.6318, 0.25, 0.1545], ["Sn", "2e", 0.1303, 0.25, 0.5569], ["Te", "2e", 0.1249, 0.25, 0.796], ["Te", "2e", 0.6014, 0.25, 0.8926], ["Te", "2e", 0.6518, 0.25, 0.4212]]}}, "values": {"formation_energy_eV_per_atom": -1.161, "energy_above_hull_meV_per_atom": 20, "band_gap_eV": 1.1, "gap_is_direct": false, "least_direct_gap_eV": 1.15, "density_g_per_cm3": 5.55, "volume_Å3_per_atom": 37.58, "magnetic_order_without_4f_moments": "none", "formation_energy_with_spin_orbit_eV_per_atom": -1.149, "band_gap_with_spin_orbit_eV": 1.01, "least_direct_gap_with_spin_orbit_eV": 1.02, "dimensions_of_bonding": 3, "is_polar": false, "nearest_neighbours_Å": {"Sn–Te": 2.83, "Er–Te": 3.01, "Rb–Te": 3.61}, "neighbours": {"Rb": "7 Te at 3.61 to 3.99 Å and 1 Sn at 3.69 Å", "Er": "6 Te at 3.01 to 3.10 Å [ErTe₆ octahedron]", "Sn": "3 Te (1 at 2.83 and 2 at 2.97 Å), 2 Sn at 3.19 Å and 1 Rb at 3.69 Å", "Te1": "1 Sn at 2.83 Å, 2 Er at 3.09 Å and 2 Rb at 3.75 Å", "Te2": "3 Er (1 at 3.01 and 2 at 3.03 Å) and 2 Rb at 3.61 Å", "Te3": "2 Sn at 2.97 Å, 1 Er at 3.10 Å and 3 Rb (1 at 3.84 and 2 at 3.99 Å)"}, "lowest_mixture_of_other_formulas": [{"formula": "RbErTe2", "space_group": "R-3m", "share_of_atoms": 0.667, "formation_energy_eV_per_atom": -1.63, "structure_is_by_analogy": true}, {"formula": "SnTe", "space_group": "Fm-3m", "share_of_atoms": 0.333, "formation_energy_eV_per_atom": -0.283, "structure_is_from": "the Materials Project"}], "energy_above_that_mixture_meV_per_atom": 20}, "notes_on_the_results": {"notes": ["Through its 6 Te, Er shares edges with 4 Er and 2 Sn. Through its 3 Te, Sn shares edges with 2 Er, and corners with 2 Sn (Sn–Te–Sn 95°). That count leaves out Rb.", "The formation energy is relative to bcc Rb, hcp Er (taken without spin, though weak 5d moments would lower that metal by about 20 meV per atom in r²SCAN with 4f frozen), grey Sn and trigonal Te.", "No moments survive from a start with parallel spins.", "The band gap is indirect, from a point near k = (0.48, 0.08, −0.45) to a point near k = (0.08, 0, 0.2). The least direct gap lies at Γ. Here k is in the reciprocal axes of the conventional cell.", "In VASP's r²SCAN, the gap with spin–orbit coupling is 1.03 eV, against 1.12 eV without it."], "on_the_method": {"known_error": "On compounds with a large volume per atom in our tests, it missed measured formation enthalpies by 0.06 eV per atom and volumes by 1.7% on average. Its competing phases and elements may have used any of our builds. Put on one zero, their energies agreed within 0.13 meV per atom in nine of ten, but about one magnetic run in fifty ended in another state."}}, "run_times": {"relaxation_and_ground_state": ["The learned potential PET-OMat, first guess at the structure, which DFT may not use (12 atoms): 7 s on 4 vCPUs (Intel Xeon).", "Our DFT code, r²SCAN+rVV10 single point (12 atoms, 24 k-points, spin-polarised): 37 s on 4 vCPUs (Intel Xeon).", "Our DFT code, r²SCAN+rVV10 relaxation, 2 runs (12 atoms): 7 s (96 k-points, 2 steps) and 9 s (24 k-points, 8 steps) on 16 vCPUs (AMD EPYC).", "Our DFT code, r²SCAN+rVV10 single point with band energies, 3 runs (12 atoms, 24 k-points): from 10 s (bands at 20 k-points) to 17 s (bands at 73 k-points) on 16 vCPUs (Intel Xeon), summing to 40 s.", "Our DFT code, r²SCAN+rVV10 single point with band energies (12 atoms, 24 k-points, bands at 11 k-points): 19 s on 4 vCPUs (Intel Xeon)."]}}